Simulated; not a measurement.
{"formula": "EuLuSi4N7", "space_group": "P6_3mc", "property": "electric field gradients and quadrupole couplings", "method": {"name": "r²SCAN", "program": "dft", "known_error": "In our tests on 74 crystals, none a known magnet or with a U, 83 quadrupole couplings lay typically 10% from the measured ones, but small ones can be far off, and in four salts with nearly degenerate d orbitals Fe's Mössbauer splittings were mostly 1.6 to 3 times too large."}, "notes": ["The gradients are for atoms at rest. Vzz is the tensor's principal value of largest size. A coupling is the size of eQVzz/h, for the isotope's tabulated quadrupole moment Q (Stone, IAEA, INDC(NDS)-0833, 2021). A site's number counts its element's sites in the structure's order.", "Spin–orbit coupling is left out, which can move the gradients at and beside Eu and Lu. In our tests it moved some heavy elements' by next to nothing, and Bi's in Bi₂Se₃ by over half.", "We haven't compared a gradient at Eu with measurement, so the known error doesn't cover it.", "The gradients are those of the magnetic state, whose order, uneven filling of the orbitals or slight distortion can give a site a gradient or an asymmetry that the structure's symmetry forbids. Where it makes a site's atoms differ, the largest is given. An NQR line leaves out the hyperfine field of that order, which would split it.", "The remaining notes are on the crystal's structure and ground state.", "r²SCAN can make the volume of a compound of divalent Eu 5% too small.", "r²SCAN puts europium's filled 4f states too high, so the real gap may be much wider than r²SCAN's.", "r²SCAN can choose the wrong magnetic order, or give one to a crystal that really has none."], "caution": "The crystal's structure or ground state is in some doubt; see the notes after the results.", "values": {"sites": {"Eu": {"Vzz_1e21_V_per_m2": 0.2, "asymmetry": 0.0, "isotope": "151Eu", "quadrupole_coupling_size_MHz": 4.44, "highest_NQR_line_MHz": 1.33}, "Lu": {"Vzz_1e21_V_per_m2": -2.45, "asymmetry": 0.0, "isotope": "175Lu", "quadrupole_coupling_size_MHz": 207, "highest_NQR_line_MHz": 44.4}, "Si1": {"Vzz_1e21_V_per_m2": 3.98, "asymmetry": 0.0}, "Si2": {"Vzz_1e21_V_per_m2": 5.48, "asymmetry": 0.22}, "N1": {"Vzz_1e21_V_per_m2": -0.58, "asymmetry": 0.0, "Vzz_axis": "along c (towards a neighbouring Si)", "isotope": "14N", "quadrupole_coupling_size_MHz": 0.286, "highest_NQR_line_MHz": 0.215}, "N2": {"Vzz_1e21_V_per_m2": 2.46, "asymmetry": 0.1, "Vzz_axis": "at 48° to its shortest bond (to Si)", "isotope": "14N", "quadrupole_coupling_size_MHz": 1.21, "highest_NQR_line_MHz": 0.941}, "N3": {"Vzz_1e21_V_per_m2": 2.98, "asymmetry": 0.16, "Vzz_axis": "at right angles to c", "isotope": "14N", "quadrupole_coupling_size_MHz": 1.47, "highest_NQR_line_MHz": 1.16}}}, "structure": {"cell": {"a": 5.968, "c": 9.724}, "sites": [["Eu", "2b", "1/3", "2/3", 0], ["Lu", "2b", "1/3", "2/3", 0.3694], ["Si", "2a", 0, 0, 0.4442], ["Si", "6c", 0.1735, 0.8265, 0.6788], ["N", "2a", 0, 0, 0.2533], ["N", "6c", 0.1544, 0.8456, 0.5041], ["N", "6c", 0.4899, 0.5101, 0.732]], "relaxed_in": "r²SCAN", "starting_structure": "a guess, made by putting other elements into another crystal's structure, and relaxing or resizing it with learned potentials"}, "ground_state": {"method": "r²SCAN", "program": "dft", "energy_above_hull_meV_per_atom": 0, "magnetic_order": "ferromagnetic", "kind_of_order_is_decided_in_this_method": false}, "notes_on_the_results": {"notes": ["By Löwdin's projections, N1's p orbital along the axis of Vzz holds 1.48 electrons, and the two across it 1.48 each on average; N2's p orbital along the axis of Vzz holds 1.42 electrons, and the two across it 1.56 each on average; N3's p orbital along the axis of Vzz holds 1.41 electrons, and the two across it 1.56 each on average. These counts move charge from anions to cations, so they compare only between sites with like neighbours, and to about 0.03 electron. In our tests an imbalance of under 0.2 electron followed the gradient poorly.", "The remaining notes are on the crystal's structure and ground state.", "The magnetic order is undecided, since the lowest states are too close to rank with confidence.", "The gap depends on the order: in r²SCAN and on the same k-points, another state, with opposed spins and no net moment, has a gap that is 0.11 eV wider."]}, "run_times": {"this_property": ["r²SCAN single point with electric field gradients (26 atoms, 196 k-points, spin-polarised): 56 s on 16 vCPUs (Intel Xeon).", "r²SCAN single point (26 atoms, 196 k-points, spin-polarised): 69 s on 16 vCPUs (Intel Xeon).", "Together these used 33 vCPU-minutes."]}}